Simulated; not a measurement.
{"formula": "MgPd4GaAl2", "space_group": "R-3m", "property": "electric field gradients and quadrupole couplings", "method": {"name": "r²SCAN", "program": "our DFT code", "known_error": "In our tests on 74 crystals, 83 quadrupole couplings of various elements lay typically 10% from the measured ones, and within 25% four times in five, though small ones can be far off."}, "notes": ["The gradients are for atoms at rest. Vzz is the tensor's principal value of largest size. A coupling is the size of eQVzz/h, for the isotope's tabulated quadrupole moment Q (Stone, IAEA, INDC(NDS)-0833, 2021). A site's number counts its element's sites in the structure's order."], "caution": "Some of these results are doubtful; see the notes after them.", "values": {"sites": {"Mg": {"Vzz_1e21_V_per_m2": 0.04, "asymmetry": 0.0, "isotope": "25Mg", "quadrupole_coupling_size_MHz": 0.208, "highest_NQR_line_MHz": 0.062}, "Pd1": {"Vzz_1e21_V_per_m2": 1.73, "asymmetry": 0.0, "isotope": "105Pd", "quadrupole_coupling_size_MHz": 27.6, "highest_NQR_line_MHz": 8.28}, "Pd2": {"Vzz_1e21_V_per_m2": -0.99, "asymmetry": 0.0, "isotope": "105Pd", "quadrupole_coupling_size_MHz": 15.8, "highest_NQR_line_MHz": 4.74}, "Ga": {"Vzz_1e21_V_per_m2": -1.05, "asymmetry": 0.0, "isotope": "69Ga", "quadrupole_coupling_size_MHz": 4.34, "highest_NQR_line_MHz": 2.17}, "Al": {"Vzz_1e21_V_per_m2": 0.12, "asymmetry": 0.0, "Vzz_axis": "along c (towards a neighbouring Pd)", "isotope": "27Al", "quadrupole_coupling_size_MHz": 0.426, "highest_NQR_line_MHz": 0.128}}}, "structure": {"cell": {"a": 4.358, "c": 21.284}, "sites": [["Mg", "3a", 0, 0, 0], ["Pd", "6c", 0, 0, 0.1278], ["Pd", "6c", 0, 0, 0.3786], ["Ga", "3b", 0, 0, 0.5], ["Al", "6c", 0, 0, 0.2517]], "relaxed_in": "r²SCAN", "starting_structure": "a calculated one from the Alexandria database"}, "ground_state": {"method": "r²SCAN", "program": "our DFT code", "energy_above_hull_meV_per_atom": 29, "magnetic_order": "none"}, "notes_on_the_results": {"notes": ["By Löwdin's projections, Al's p orbital along the axis of Vzz holds 0.81 electrons, and the two across it 0.81 each on average. These counts move charge from anions to cations, so they compare only between sites with like neighbours, and to about 0.03 electron. In our tests an imbalance of under 0.2 electron followed the gradient poorly.", "The gradient at Pd1 and Pd2 is what is left of large parts that cancel. In our repeats of gradients over 0.3 × 10²¹ V/m² that passed our other checks, our DFT code's and VASP's sizes differed by over a quarter at 3 of 36 sites of Pd and 12 of 55 of Pt.", "At Mg, Pd1, Pd2 and Ga, a coarser mesh of k-points may change the gradient by up to a quarter, or by 0.04 × 10²¹ V/m² where it is small."]}, "run_times": {"this_property": ["Our DFT code, r²SCAN single point with electric field gradients (8 atoms, 4,000 k-points): 19 s on 16 vCPUs (AMD EPYC).", "Our DFT code, r²SCAN single point with electric field gradients (8 atoms, 1,728 k-points): 29 s on 4 vCPUs (AMD EPYC).", "Our DFT code, r²SCAN single point (8 atoms, 864 k-points): 21 s on 4 vCPUs (AMD EPYC).", "Together these used 8.4 vCPU-minutes."]}}